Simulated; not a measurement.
{"formula": "FrTlNiF6", "space_group": "Imma", "property": "magnetic ground state among collinear orders", "method": {"name": "r²SCAN+U (U = 2.4 eV on Ni)", "program": "dft", "known_error": "On oxides and halides with a U in our tests, it told rightly whether a magnet has a net moment or is an antiferromagnet in 158 of 184, missed measured ordered moments by 0.3 μB on average, and gave an order to 10 of 11 that really have none."}, "notes": ["The moments are spins alone, and a site's is that within a sphere whose radius is about 0.4 of its atom's shortest bond.", "The values with spin–orbit coupling rest on a further run, with no atom moved and the spins started along c. All the others leave it out.", "Nearly all the compounds of Fr from which the hull is built are copies of like elements' compounds, so a missing competing phase is likelier than usual.", "In our tests on five chlorides and bromides, the gap in r²SCAN with a U was up to 1.5 eV too narrow. We have tested no fluoride, whose gap may be several eV too narrow."], "caution": "Some of these results are doubtful; see the notes after them.", "structure": {"cell": {"a": 7.567, "b": 7.941, "c": 10.666}, "sites": [["Fr", "4e", 0, 0.25, 0.5922], ["Tl", "4a", 0, 0, 0], ["Ni", "4c", 0.25, 0.25, 0.25], ["F", "4e", 0, 0.25, 0.2959], ["F", "4e", 0, 0.25, 0.9056], ["F", "16j", 0.2164, 0.0685, 0.1197]], "relaxed_in": "r²SCAN+U (U = 2.4 eV on Ni)", "starting_structure": "a guess, made by putting other elements into another crystal's structure, with its cell estimated from like compounds, by learned potentials and a fit to DFT's volumes"}, "values": {"magnetic_order": "antiferromagnetic", "kind_of_order_is_decided_in_this_method": true, "net_moment_μB_per_formula_unit": 0.0, "site_moments_μB": {"Ni": [1.73, -1.73]}, "with_spin_orbit": {"sizes_of_spin_moments_μB": {"Ni": 1.73}}, "without_it_on_the_same_k_points": {"sizes_of_spin_moments_μB": {"Ni": 1.73}}, "list_of_orders": [{"order": "the ground state's order (spins opposed in all of the Ni–Ni pairs at 3.78 Å and all at 6.65 Å)", "energy_meV_per_magnetic_atom": -22}, {"order": "spins opposed in all of the Ni–Ni pairs at 3.78 Å and half at 6.65 Å", "energy_meV_per_magnetic_atom": -21}, {"order": "spins opposed in all of the Ni–Ni pairs at 3.78 Å and none at 6.65 Å", "energy_meV_per_magnetic_atom": -19.9}, {"order": "spins opposed in half of the Ni–Ni pairs at 3.78 Å and half at 6.65 Å", "energy_meV_per_magnetic_atom": -10.9}, {"order": "parallel spins", "energy_meV_per_magnetic_atom": 0}]}, "ground_state": {"method": "r²SCAN+U", "program": "dft", "energy_above_hull_meV_per_atom": 0}, "notes_on_the_results": {"notes": ["By their coarse meshes of k-points, the list's energies can be several meV off.", "Spins are opposed in all of the Ni–Ni pairs at 3.78 Å. The spins form alternating (101) layers, 3.1 Å apart. The pairs that F bridges at over 140° are Ni–F–Ni at 3.78 Å (151°), all opposed.", "This is the lowest state found from eight collinear starts. The list's distances and energies, per Ni, are from rougher runs with fewer k-points, on the structure relaxed from parallel spins. With the full k-points, and relaxed only where that promised a gain, this state lies 21 meV per Ni below parallel spins. Relaxing this order promised next to no gain, so its structure is the one to which the parallel start relaxed. The list leaves out further states, from −1.5 up."]}}